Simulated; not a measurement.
{"formula": "WMoTeSe3", "space_group": "P-6m2", "property": "lattice thermal conductivity", "of": {"temperature_K": 300}, "method": {"name": "the phonons' Boltzmann equation with three-phonon, four-phonon and isotope scattering, and wave-like tunnelling between branches, on forces from r²SCAN+rVV10", "program": "The DFT code, phono3py 4.13 and FourPhonon 1.3, with our own scripts for the force constants", "known_error": "In our test of r²SCAN+rVV10 near 300 K on 14 crystals of layers or chains, and none of molecules, it was typically a factor of 1.4 from the measured value, and mostly too high."}, "notes": ["W and Mo are ordered here on sites with like surroundings, over which a real sample may mix them at random. The conductivity is the ordered model's. Scattering by disorder is left out, so the disordered alloy's may be several times lower, above all where it mixes unlike masses.", "The conductivity is a mean over directions, for the perfect lattice as it is at 0 K, whether or not that survives to this temperature.", "The force constants were fitted to the forces in 90 randomly displaced supercells, with Born charges found by perturbation theory with r²SCAN.", "Across weak bonds the value is the least sure: in three layered crystals, other random supercells moved it by 11 to 24%, and the ratio of the best direction to the worst by up to 37%.", "The strongest bonds set the cubic forces' share, which says little of a loosely held atom.", "The carriers' medians are weighted by the heat that each mode carries, and that of the free path needn't be the product of the other two. These medians follow whichever modes still carry the heat, so more scattering can raise them.", "The carriers' speed along a direction is only its part that way, and the figures that name no direction are of the mean.", "Branches are counted from the lowest at each wavevector.", "The phonons' mesh has 675 wavevectors, and a listed mode's share of the heat is that of all its equivalent wavevectors together. The modes nearest Γ also stand for the longer waves that the mesh misses, so their shares, and those of the lowest frequencies, depend on the mesh.", "The grains' walls are taken to scatter every phonon. The values by axis within one grain include tunnelling.", "An element's sites are numbered in the order in which the structure lists them.", "Wavevectors q are in the reciprocal axes of the conventional cell.", "The values leave out spin–orbit coupling.", "The remaining notes are on the crystal's structure and ground state.", "Without spin–orbit coupling, a narrow gap in r²SCAN+rVV10 of a compound of Sb, Te, Hg or Tl can be too wide as well as too narrow."], "caution": "Some of these results are doubtful; see the notes after them.", "values": {"conductivity_W_per_m_K": 28, "conductivity_by_axis_W_per_m_K": {"a": 42, "b": 42, "c": 1.3}, "isotopically_pure_conductivity_W_per_m_K": 30, "conductivity_in_100_nm_grains_W_per_m_K": 13, "conductivity_by_axis_within_one_100_nm_grain_W_per_m_K": {"a": 19, "b": 19, "c": 0.4}, "frequency_below_which_heat_is_carried_in_100_nm_grains_cm-1": {"50%": 81, "90%": 124}, "percent_of_heat_by_the_lowest_three_branches_in_100_nm_grains": 25, "lattice_thermal_diffusivity_mm2_per_s": 16, "isochoric_heat_capacity_MJ_per_m3_K": 1.76, "heat_carriers": {"median_free_path_nm": 120, "median_speed_km_per_s": 2.5, "median_lifetime_ps": 44, "percent_of_heat_capacity_that_carries_half_the_heat": 3.6}, "heat_carriers_along_the_best_direction": {"median_speed_km_per_s": 2.1, "median_lifetime_ps": 44, "percent_of_heat_capacity_that_carries_half_the_heat": 2.5}, "heat_carriers_along_the_worst_direction": {"median_speed_km_per_s": 1.3, "median_lifetime_ps": 150, "percent_of_heat_capacity_that_carries_half_the_heat": 0.09}, "frequency_below_which_heat_is_carried_cm-1": {"50%": 66, "90%": 110}, "percent_of_heat_by_frequency_cm-1": {"0 to 40": 22, "40 to 60": 22, "60 to 80": 21, "80 to 100": 19, "100 to 120": 10, "120 to 140": 3, "over 140": 3}, "percent_of_heat_by_branch": {"1": 8, "2": 8, "3": 8, "4": 7, "5": 7, "6": 7, "7 to 36": 55}, "modes_that_carry_the_most_heat": [{"branch": 8, "at": "q = (1/15, 0, 0)", "equivalent_wavevectors": 6, "frequency_cm-1": 35, "speed_km_per_s": 4.4, "lifetime_ps": 140, "percent_of_heat": 3.2}, {"branch": 8, "at": "q = (1/15, 0, 1/3)", "equivalent_wavevectors": 12, "frequency_cm-1": 36, "speed_km_per_s": 3.5, "lifetime_ps": 120, "percent_of_heat": 2.9}, {"branch": 12, "at": "q = (1/15, 0, 1/3)", "equivalent_wavevectors": 12, "frequency_cm-1": 43, "speed_km_per_s": 4.0, "lifetime_ps": 80, "percent_of_heat": 1.8}, {"branch": 9, "at": "q = (1/15, 1/15, 1/3)", "equivalent_wavevectors": 12, "frequency_cm-1": 59, "speed_km_per_s": 3.8, "lifetime_ps": 66, "percent_of_heat": 1.5}, {"branch": 10, "at": "q = (2/15, 1/15, 1/3)", "equivalent_wavevectors": 24, "frequency_cm-1": 83, "speed_km_per_s": 3.0, "lifetime_ps": 54, "percent_of_heat": 1.4}, {"branch": 9, "at": "q = (2/15, 0, 1/3)", "equivalent_wavevectors": 12, "frequency_cm-1": 67, "speed_km_per_s": 3.7, "lifetime_ps": 73, "percent_of_heat": 1.4}, {"branch": 9, "at": "q = (2/15, 1/15, 1/3)", "equivalent_wavevectors": 24, "frequency_cm-1": 83, "speed_km_per_s": 3.1, "lifetime_ps": 52, "percent_of_heat": 1.4}, {"branch": 10, "at": "q = (2/15, 0, 1/3)", "equivalent_wavevectors": 12, "frequency_cm-1": 67, "speed_km_per_s": 3.7, "lifetime_ps": 78, "percent_of_heat": 1.4}], "heat_capacity_weighted_anharmonic_linewidth_percent_of_frequency": 0.3, "cubic_forces_at_classical_thermal_displacements_percent_of_harmonic": 13, "four_phonon_percent_of_heat_carrying_phonons_scattering": 2, "tunnelling_percent_of_conductivity": 0}, "structure": {"cell": {"a": 3.356, "c": 26.845}, "sites": [["W", "2g", 0, 0, 0.2426], ["Mo", "1c", "1/3", "2/3", 0], ["Mo", "1d", "1/3", "2/3", 0.5], ["Te", "2g", 0, 0, 0.4304], ["Se", "2g", 0, 0, 0.0611], ["Se", "2h", "1/3", "2/3", 0.1813], ["Se", "2h", "1/3", "2/3", 0.304]], "relaxed_in": "r²SCAN+rVV10", "starting_structure": "a calculated one from the Alexandria database"}, "ground_state": {"method": "r²SCAN+rVV10", "program": "dft", "energy_above_hull_meV_per_atom": 26, "magnetic_order": "none"}, "notes_on_the_results": {"notes": ["The conductivity would be 3% higher without four-phonon scattering, and 15% lower in the relaxation-time approximation.", "Our own correction for the longest sound waves, which phono3py's mesh samples poorly, gives 5% of the conductivity.", "By the fitted force constants, the lowest optical mode at Γ is 15 cm⁻¹, moving the atoms mostly perpendicular to c, with 54% of its kinetic energy on W and 46% on Se (23% on Se2 and 23% on Se3); and the lowest mode of the waves that double the cell, at A, is 8 cm⁻¹, moving the atoms mostly perpendicular to c, with 35% of its kinetic energy on Te, 28% on W, 24% on Se (12% on Se3 and 12% on Se2) and 13% on Mo (13% on Mo2). Under 40 cm⁻¹ the fit can be off by tens of cm⁻¹, and can hide a weak instability. A mode can be low because its atoms are heavy, so these shares needn't show which atom is held most loosely.", "In its harmonic spectrum, by frozen waves, a mode at Γ or on the zone's boundary is too soft, beside the calculation's noise, to be sure of its frequency or that it's real."]}, "run_times": {"this_property": ["Drawing of randomly displaced supercells: 1 s on 4 vCPUs (AMD EPYC).", "r²SCAN+rVV10 single point, 94 runs: from 10 s (36 atoms, 9 k-points) to 92 s (60 atoms, 10 k-points) on 16 vCPUs, summing to 47 min.", "r²SCAN DFPT permittivity and Born charges with their ground state (12 atoms, 242 k-points, further k-points of its own for the field's response): 70 s on 16 vCPUs (Intel Xeon).", "phono3py and FourPhonon, phonon Boltzmann transport with three-phonon scattering and randomly sampled four-phonon processes, after a fit of force constants to given forces (12 atoms, 675 three-phonon q-points): 4.5 min on 16 vCPUs (AMD EPYC).", "Together these used 14 vCPU-hours."]}}